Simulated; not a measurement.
{"formula": "SnO", "space_group": "P4/nmm", "property": "a dopant's or impurity's charge states, levels and formation energy", "of": {"defect": "Gd on Sn's site"}, "series": ["Guests on Sn's site in SnO (P4/nmm)", "Gd on Sn's site in different crystals"], "results": {"r²SCAN+rVV10": {"method": {"name": "r²SCAN+rVV10 supercell at one k-point, searched from several starting structures in PBEsol, corrected for its size, and set against HSE06's band edges, with the energies of the states that are stable or nearly so from a larger supercell of 100 atoms at four k-points, with the 4f electrons of Gd held in the core, as many as Gd³⁺ has", "program": "VASP 6.6.1 for the supercells and the alignment of the band edges, and our DFT code for the host's permittivities, gap in HSE06 and competing phases, with our own scripts for the search, the relaxations and the size correction", "known_error": "As it's run here, 16 levels of single donors were 0.12 eV from measured ones on average, or 39% of their mean depth. It gave no value for 4 more, which may be the harder ones. For impurities of all sorts it missed our pass mark in Ge, since it lacked over a fifth of the levels and it often mistook the change from one guest to another: 29 levels were 24% of the gap off on average, and mostly too high. The tests of the method as it's run here weren't blind: the calculation, and our rules for which values count, were refined after results on those cases had been seen, though nothing was fitted to them. With earlier builds and no larger supercell, a blind test missed our pass mark on 20 donors, whose depths were 0.15 eV from measured ones on average (75% of the mean depth). Any level at which the 4f shell of Gd gains or loses an electron is missing, and so is any charge that needs one. Formation energies were checked only for 8 interstitial 3d metals in Si, and were 0.43 eV (16%) from measured ones on average, and mostly too low.", "formation_energies": "They are VASP's, all raised by 0.19 eV, which is our DFT code's difference from it on single points at a charge of +1, each with its own elements. That is because VASP's PAW files here are lighter."}, "values": {"host_band_gap_in_HSE06_eV": 0.27, "stable_charges": [1, 0], "further_charges_may_be_stable": true, "transition_levels": [{"charges": "+1/0", "rests_on": "a hydrogen-like model with r²SCAN's band mass", "above_valence_band_eV": 0.26, "below_conduction_band_eV": 0.01, "kind": "shallow donor"}], "formation_energy_with_fermi_level_at_valence_band_top_eV": {"+1": 1.75, "0": 2.01}, "formation_energy_with_fermi_level_in_mid_gap_eV": 1.89, "growth_for_these_energies": {"favours_the_defect": "most", "chemical_potentials_from_elements_at_0_K_eV": {"Gd": -5.67, "Sn": 0.0}, "in_equilibrium_with": ["the phases into which the crystal would decompose, in its place", "elemental Sn", "solid SnO₂ from the Materials Project", "solid Gd₂Sn₂O₇ from the Materials Project"]}}, "bader_charges": {"method": "Bader's partition of r²SCAN+rVV10's density in our DFT code, on VASP's structures and spins, in units of e. They are usually much smaller than formal charges.", "by_the_cell's_charge": {"+1": {"guest": 2.06, "atom_that_it_replaces": 1.33, "nearest_neighbours": [{"element": "O", "count": 4, "mean_charge": -1.35, "in_the_perfect_crystal": -1.33}]}}}, "second_code": {"method": "Our DFT code repeated the stable states in r²SCAN+rVV10 as single points on VASP's structures and spins, with its own PAW files and its own energies of the elements. It then searched each for a lower electronic state, with the spin free and the atoms held. The structures, the band edges, any change in a larger supercell and any hydrogen-like estimate are taken from the first calculation, so those aren't checked.", "formation_energy_from_the_elements_in_mid_gap": {"VASP_eV": -3.97, "dft_eV": -3.79, "difference_as_percent": 4.8}, "search_by_charge": {"+1": "It found no state more than 0.05 eV lower."}}}, "HSE06": {"method": {"name": "HSE06 supercell at one k-point, with the atoms relaxed from where r²SCAN+rVV10 left them after a search in PBEsol, and corrected for its size, with r²SCAN+rVV10's changes of energy in a larger supercell of 100 atoms at four k-points, with the 4f electrons of Gd held in the core, as many as Gd³⁺ has", "program": "Our DFT code, after the semilocal runs in VASP 6.6.1, with our own scripts for the search, the relaxations and the size correction", "known_error": "As it's run here, 19 levels of single donors were 0.10 eV from measured ones on average, or 32% of their mean depth. It gave no value for 1 more, which may be the harder ones. For impurities of all sorts it missed our pass mark in Ge, since it lacked over a fifth of the levels and it often mistook the change from one guest to another: 30 levels were 24% of the gap off on average, and mostly too high. The tests of the method as it's run here weren't blind: the calculation, and our rules for which values count, were refined after results on those cases had been seen, though nothing was fitted to them. With an earlier build of VASP, no larger supercell and the atoms held, a blind test missed our pass mark on 20 donors, whose depths were 0.13 eV from measured ones on average (59% of the mean depth). Any level at which the 4f shell of Gd gains or loses an electron is missing, and so is any charge that needs one."}, "values": {"host_band_gap_eV": 0.33, "stable_charges": [1, 0], "further_charges_may_be_stable": true, "transition_levels": [{"charges": "+1/0", "rests_on": "a hydrogen-like model with r²SCAN's band mass", "above_valence_band_eV": 0.32, "below_conduction_band_eV": 0.01, "kind": "shallow donor"}]}, "second_code": {"method": "For a random sample, VASP repeated this study in HSE06 with its own PAW files, from the same structures of r²SCAN's, which it relaxed. It shares the host's gap, the step from the supercell's k-point to the valence-band top, the permittivity and r²SCAN's changes in a larger supercell. It tried only the spins that r²SCAN had, and made no search for a lower state."}}, "DD-RSH-CAM": {"method": {"name": "DD-RSH-CAM supercell at one k-point, with the atoms relaxed from where r²SCAN+rVV10 left them after a search in PBEsol, and corrected for its size, with r²SCAN+rVV10's changes of energy in a larger supercell of 100 atoms at four k-points, with the 4f electrons of Gd held in the core, as many as Gd³⁺ has", "program": "Our DFT code, after the semilocal runs in VASP 6.6.1, with our own scripts for the search, the relaxations and the size correction", "known_error": "As it's run here, 20 levels of single donors were 0.15 eV from measured ones on average, or 50% of their mean depth, and mostly too deep. For impurities of all sorts it missed our pass mark in Ge, since it lacked over a fifth of the levels and it often mistook the change from one guest to another: 30 levels were 23% of the gap off on average, and mostly too high. The tests of the method as it's run here weren't blind: the calculation, and our rules for which values count, were refined after results on those cases had been seen, though nothing was fitted to them. With an earlier build of VASP, no larger supercell and the atoms held, a blind test missed our pass mark on 17 donors, whose depths were 0.19 eV from measured ones on average (79% of the mean depth). Any level at which the 4f shell of Gd gains or loses an electron is missing, and so is any charge that needs one."}, "values": {"host_band_gap_eV": 0.56, "stable_charges": [1, 0], "further_charges_may_be_stable": true, "transition_levels": [{"charges": "+1/0", "rests_on": "a hydrogen-like model with r²SCAN's band mass", "above_valence_band_eV": 0.55, "below_conduction_band_eV": 0.01, "kind": "shallow donor"}]}, "second_code": {"method": "For a random sample, VASP repeated this study in DD-RSH-CAM with its own PAW files, from the same structures of r²SCAN's, which it relaxed. It shares the host's gap, the step from the supercell's k-point to the valence-band top, the permittivity and r²SCAN's changes in a larger supercell. It tried only the spins that r²SCAN had, and made no search for a lower state."}}}, "agreement": "The functionals r²SCAN+rVV10, HSE06 and DD-RSH-CAM agree that this defect can turn positive (a donor level), and that it is stable at a charge of +1 and 0. A level counts here however deep it is, and needn't dope the crystal. Further charges may be stable in each. The one level that can be compared is (+1/0): r²SCAN+rVV10, HSE06 and DD-RSH-CAM make it shallow by the same hydrogen-like model, and differ by 2% of the gap. These results aren't independent: the hybrids start from r²SCAN+rVV10's structures and spins, or from each other's, and try no other charge, and r²SCAN+rVV10 takes HSE06's band edges.", "formation_energy_from_the_elements_in_mid_gap": {"about": "The guest comes from its element at 0 K, and any atom that it replaces returns to its own, so no compound limits their chemical potentials. The Fermi level is in the middle of HSE06's gap, and each method has its own lowest charge there. The elements have r²SCAN's structures and magnetic orders in each method, but for weak moments and moves worth under 0.05 eV, and any change that r²SCAN found in a larger supercell is added in each. Unless it's noted otherwise, the r²SCAN and rev-vdW-DF2 values are VASP's, shifted by our DFT code's difference from it on single points in r²SCAN. The HSE06 value comes from the same code and supercells as its levels, with no dispersion forces. The rev-vdW-DF2 value comes from single points in VASP on r²SCAN's structures and spins, at each charge within 0.5 eV of the lowest in r²SCAN. HSE06's and rev-vdW-DF2's formation energies haven't been checked against measurements. The 4f electrons of Gd are held in the core, in the metal too, which may move all these values alike by some tenths of an eV.", "r²SCAN+rVV10": {"program": "VASP, shifted towards our DFT code", "charge": 1, "energy_eV": -3.79}, "HSE06": {"program": "our DFT code", "charge": 1, "energy_eV": -3.84, "by_charge_with_fermi_level_at_valence_band_top_eV": {"+1": -4.0}}, "rev-vdW-DF2": {"program": "VASP, shifted towards our DFT code", "charge": 1, "energy_eV": -3.18}, "agreement": {"on_the_sign": "they agree", "spread_eV": 0.66, "spread_as_percent_of_the_mean_size": 18}}, "explaining_quantities": {"about": "These are for the first supercell, and the charges that came out stable, except those whose energy is only an estimate. Each functional relaxes from the last one's structure, and stops once it's predicted to gain under 8 meV more (16 in r²SCAN, after its first step), so distances may be a few hundredths of an Å off its own minimum, or still the last one's. One k-point can split bonds that should be equal, by as much as 6% for a soft centre in a narrow gap, and so a splitting of that size doesn't show a real distortion. A guest's move off its site may be false too. Orbitals are Kohn–Sham ones at the supercell's one k-point, which misses the band edges, and count from that functional's own valence-band top with no correction for the cell's charge, so they aren't transition levels. The nearest atoms needn't all be bonded.", "host_band_edges_on_r²SCAN+rVV10's_structure_with_the_mean_potentials_aligned": {"r²SCAN+rVV10": {"valence_band_top_eV": 0.0, "conduction_band_bottom_eV": 0.03}, "HSE06": {"valence_band_top_eV": -0.16, "conduction_band_bottom_eV": 0.11}}, "host_static_permittivity_in_r²SCAN_principal_values": [12.6, 22.2, 22.2], "r²SCAN+rVV10": {"moments_and_shares": "within VASP's atomic spheres", "nearest_atoms_of_the_replaced_atom_Å": {"O": [2.22, 2.22, 2.22, 2.22]}, "by_charge": {"+1": {"nearest_atoms_Å": {"O": [2.24, 2.24, 2.24, 2.25]}, "guest_off_its_site_Å": 0.01, "largest_move_of_a_host_atom_Å": 0.18, "the_cell's_moment_μB": 0, "highest_filled_orbital": {"eV": -0.39, "percent_on_the_guest": 2}, "lowest_empty_orbital": {"eV": 0.85, "percent_on_the_guest": 18}}}}, "HSE06": {"moments_and_shares": "Hirshfeld's and Voronoi's, in our DFT code", "nearest_atoms_of_the_replaced_atom_Å": {"O": [2.21, 2.21, 2.21, 2.21]}, "by_charge": {"+1": {"nearest_atoms_Å": {"O": [2.24, 2.25, 2.25, 2.25]}, "guest_off_its_site_Å": 0.02, "largest_move_of_a_host_atom_Å": 0.18, "the_cell's_moment_μB": 0, "highest_filled_orbital": {"eV": -0.44, "percent_on_the_guest": 2}, "lowest_empty_orbital": {"eV": 1.24, "percent_on_the_guest": 12}}}}, "DD-RSH-CAM": {"moments_and_shares": "Hirshfeld's and Voronoi's, in our DFT code", "nearest_atoms_of_the_replaced_atom_Å": {"O": [2.2, 2.2, 2.2, 2.2]}, "by_charge": {"+1": {"nearest_atoms_Å": {"O": [2.25, 2.25, 2.25, 2.26]}, "guest_off_its_site_Å": 0.02, "largest_move_of_a_host_atom_Å": 0.18, "the_cell's_moment_μB": 0, "highest_filled_orbital": {"eV": -0.43, "percent_on_the_guest": 2}, "lowest_empty_orbital": {"eV": 1.46, "percent_on_the_guest": 13}}}}}, "structure": {"host": {"relaxed_in": "r²SCAN+rVV10", "relaxed_by": "our DFT code", "origin_choice": 2, "cell": {"a": 3.795, "c": 4.767}, "sites": [["Sn", "2c", 0.25, 0.25, 0.2403], ["O", "2a", 0.75, 0.25, 0]], "starting_structure": "a measured one from the Crystallography Open Database"}, "defect_in_r²SCAN+rVV10": {"supercell_vectors_Å": [[7.589, -3.795, 4.767], [3.795, 7.589, -4.767], [-3.795, 7.589, 4.767]], "the_16_nearest_atoms_from_the_guest_by_charge_Å": {"+1": [["O", 1.93, -0.01, -1.14], ["O", -1.94, 0.02, -1.12], ["O", 0.02, 1.94, -1.13], ["O", -0.01, -1.94, -1.13], ["Sn", -1.93, -1.91, -2.28], ["Sn", -1.9, 1.91, -2.31], ["Sn", 1.91, 1.9, -2.32], ["Sn", 1.9, -1.91, -2.31], ["Sn", 1.83, 1.83, 2.54], ["Sn", 1.82, -1.83, 2.54], ["Sn", -1.85, -1.83, 2.54], ["Sn", -1.86, 1.83, 2.55], ["Sn", 3.82, -0.01, -0.01], ["Sn", 0.01, 3.84, -0.04], ["Sn", -0.01, -3.84, -0.02], ["Sn", -3.85, 0.02, -0.02]]}}}, "notes": {"on all the methods": ["Charges from +1 to −1 were calculated, in a supercell of 48 atoms whose images lie 9.7 Å apart. There, at one mean-value k-point, away from Γ, VASP relaxed eleven defect structures with PBEsol, and then, with r²SCAN+rVV10, the best at each charge that the defect held. A relaxation stops, often at its first step in the second functional, once it is predicted to gain under 4 meV more in the first or 8 meV in the second (16 after its first step), and that gain is counted. One that runs out of steps may have up to 50 meV left. The size correction (after Kumagai and Oba) uses a static permittivity of 13 to 22 by axis. That permittivity may not be converged. Of the structures in PBEsol, 4 began from random distortions, at a charge of +1. Where PBEsol left other forms near the best there, the lowest few were relaxed in r²SCAN+rVV10 too. That stage found no clearly lower state that is counted.", "The 4f electrons of Gd are held in the core, so any band edge, level or trapping that they would bring is left out. At a charge of −1 the extra electrons spread widely from each of the search's usual starting structures that settled in PBEsol, whose conduction band lies too low. So two distorted starting structures were relaxed again at a k-point where that band lies 0.36 eV higher. None gave a settled structure with those electrons localised in the gap. A DX centre isn't ruled out.", "With so narrow a gap in r²SCAN the bands are far from parabolic, so the band mass is rough, and so is a shallow level's depth.", "Only the nearest neighbours are listed, so longer bonds may be left out.", "Every value leaves out spin–orbit coupling.", "The host was relaxed with its symmetry kept. On a coarser k-mesh that both codes took, VASP's gap with the supercell's PAW files differs from our DFT code's in HSE06 by +0.017 eV (+6.2%), and in DD-RSH-CAM by +0.030 eV (+8.4%).", "DD-RSH-CAM's share of exact exchange comes from the electronic permittivity in r²SCAN, and wasn't made self-consistent. Fitted to the screening in the random-phase approximation on r²SCAN's bands, its inverse range is 1.30 Å⁻¹.", "The search can still miss a lower structure. In 91 settled defects of a random sample, twelve further random starting structures at each charge that they held lowered the least energy at some Fermi level by over 0.1 eV in 11, in r²SCAN's first supercell. The median of those falls was 0.4 eV (17% of the gap), and the largest 1.9 eV. Counting unstable charges too, 27 of 424 states fell by over 0.1 eV. This record's values include no such further random structures.", "To scale any error here, 0.1 eV is 37% of this crystal's gap in HSE06. The tests and other runs of ours that the methods' notes cite mostly used earlier builds of the programs."], "on r²SCAN+rVV10": ["Aligned by the mean electrostatic potential, HSE06's valence-band top lies 0.16 eV below r²SCAN+rVV10's, and its conduction-band bottom 0.08 eV above r²SCAN+rVV10's, whose gap is 0.03 eV with the supercell's settings. Since its bands meet or nearly do, r²SCAN+rVV10's edges needn't be the same states as HSE06's, so whatever rests on them is rough. Unless it is said below, a deep level stays put while those edges move, so its depth changes by that edge's shift.", "With r²SCAN+rVV10, VASP also relaxed the states that are stable or nearly so in a larger supercell, of 100 atoms whose images lie 12.3 Å apart, and corrected them likewise. That changed their energies by +0.09 eV at +1. In that cell they and the perfect crystal were last relaxed with four k-points in place of one, which by itself changed their energies by up to 0.02 eV. The results include those changes, while the structures are the first cell's. Any other charge takes the change of the nearest one that was repeated. Counting from the valence-band top, the first cell alone gave (+1/0) shallow, about 0.011 eV from the conduction-band bottom by a hydrogen-like model.", "The level (+1/0) is shallow: no deeper state of its electron was found by a search that began in PBEsol, and a hydrogen-like model with a calculated band mass of 0.28 free-electron masses binds it by roughly 0.011 eV.", "At a charge of +1, it has 4 O at 2.24 Å, where Sn had 4 O at 2.22 Å.", "These energies put the crystal 40 meV per atom above its competing phases of other formulas, so it is taken as level with them, which narrows the chemical potentials' range or fixes them.", "With the Fermi level at the valence-band top, the formation energy is 3.78 eV at a charge of −1. By these runs that charge is never stable, and in a larger cell the defect may not keep it.", "O₂ is taken as no richer than at 1000 K and 1 bar, and all else is at 0 K.", "The chemical potentials rest on energies at 0 K in r²SCAN+rVV10, by our DFT code, of the elements, the host and any competing phases, each relaxed within its symmetry and searched for lower magnetic states in small cells. Those phases were picked from lists of known and predicted crystals by earlier calculations and learned potentials' estimates, so one may have been missed. Unmeasured cells that seem to be only the host with a little of the guest weren't counted.", "In our DFT code's runs too the 4f electrons of Gd were held in the core, which can put a potential that is counted from the metal some tenths of an eV off."], "on HSE06": ["Our DFT code then relaxed the perfect cell and three of the defect's structures in HSE06, on the same lattice but without dispersion forces. The perfect cell's atoms moved by up to 0.02 Å, which gained 0.05 eV, and the defect's structures were given the same moves beforehand. The valence-band top and the gap of 0.33 eV are HSE06's by our DFT code for the crystal's own cell, whose atoms were relaxed likewise, but on a k-mesh and with its symmetry kept. That widened the gap by 0.06 eV.", "At each structure's end our DFT code searched for a lower electronic state, with the net spin free. The atoms were held in that search, so it can miss a state that is lower only once they have moved. For the states that count it found none more than 0.03 eV lower.", "With r²SCAN+rVV10, VASP also relaxed the states that are stable or nearly so in a larger supercell, of 100 atoms whose images lie 12.3 Å apart, and corrected them likewise. That changed their energies by +0.09 eV at +1. In that cell they and the perfect crystal were last relaxed with four k-points in place of one, which by itself changed their energies by up to 0.02 eV. HSE06 wasn't run in that cell, and its energies at those charges are given the same changes. Any other charge takes the change of the nearest one that was repeated.", "As the Fermi level rises through the gap, the defect's charge goes from +1 to 0. (+1/0) is shallow: no deeper state of its electron was found, and a hydrogen-like model with a calculated band mass of 0.28 free-electron masses binds it by roughly 0.011 eV. No negative state was found to be stable in the gap.", "Counting from the valence-band top, the study from r²SCAN+rVV10's energies, in HSE06's gap of 0.27 eV on r²SCAN's structure, has (+1/0) shallow, about 0.011 eV from the conduction-band bottom by a hydrogen-like model.", "At a charge of +1, it has 4 O at 2.25 Å, where Sn had 4 O at 2.21 Å.", "The defect's own relaxation in HSE06 gained 0.01 eV at +1, 0.01 eV at 0 and 0.01 eV at −1.", "A shallow level's depth isn't the hybrid's own, since the model takes the mass and permittivity that the study in r²SCAN used."], "on DD-RSH-CAM": ["Our DFT code then relaxed the perfect cell and three of the defect's structures in DD-RSH-CAM, on the same lattice but without dispersion forces. The perfect cell's atoms moved by up to 0.03 Å, which gained 0.26 eV, and the defect's structures were given the same moves beforehand. The valence-band top and the gap of 0.56 eV are DD-RSH-CAM's by our DFT code for the crystal's own cell, whose atoms were relaxed likewise, but on a k-mesh and with its symmetry kept. That widened the gap by 0.20 eV. DD-RSH-CAM's share of exact exchange falls from 100% at short range to 13% at long range, which is the inverse of the crystal's electronic permittivity, and is half way between at 0.4 Å.", "At each structure's end our DFT code searched for a lower electronic state, with the net spin free. The atoms were held in that search, so it can miss a state that is lower only once they have moved. For the states that count it found none more than 0.03 eV lower.", "With r²SCAN+rVV10, VASP also relaxed the states that are stable or nearly so in a larger supercell, of 100 atoms whose images lie 12.3 Å apart, and corrected them likewise. That changed their energies by +0.09 eV at +1. In that cell they and the perfect crystal were last relaxed with four k-points in place of one, which by itself changed their energies by up to 0.02 eV. DD-RSH-CAM wasn't run in that cell, and its energies at those charges are given the same changes. Any other charge takes the change of the nearest one that was repeated.", "As the Fermi level rises through the gap, the defect's charge goes from +1 to 0. (+1/0) is shallow: no deeper state of its electron was found, and a hydrogen-like model with a calculated band mass of 0.28 free-electron masses binds it by roughly 0.011 eV. No negative state was found to be stable in the gap.", "Counting from the valence-band top, the study from r²SCAN+rVV10's energies, in HSE06's gap of 0.3 eV, has (+1/0) shallow, about 0.011 eV from the conduction-band bottom by a hydrogen-like model.", "At a charge of +1, it has 4 O at 2.25 Å, where Sn had 4 O at 2.20 Å.", "The defect's own relaxation in DD-RSH-CAM gained 0.02 eV at +1, 0.02 eV at 0 and 0.02 eV at −1.", "A shallow level's depth isn't the hybrid's own, since the model takes the mass and permittivity that the study in r²SCAN used. In our tests on oxides of Zn, Cd or main-group metals, DD-RSH-CAM's gap was usually wider than the measured one, in nine of them by 0.7 eV on average. So this gap may be too wide, and levels may lie nearer one edge or both than is given."]}, "run_times": ["HSE06 single point, with a search for lower states, in our DFT code (48 atoms): 163 s on 8 vCPUs (AMD EPYC).", "HSE06 relaxation, with a search for lower states, in our DFT code, 4 runs (48 atoms): 127 to 694 s each on 8 vCPUs (AMD EPYC, Intel Xeon).", "HSE06 band edges of the host in our DFT code (4 atoms): 5 s on 16 vCPUs (AMD EPYC).", "HSE06 relaxation of the host's own cell in our DFT code (4 atoms): 30 s on 8 vCPUs (Intel Xeon).", "HSE06 band edges of the host in our DFT code (4 atoms): 15 s on 8 vCPUs (AMD EPYC).", "DD-RSH-CAM single point, with a search for lower states, in our DFT code (48 atoms): 249 s on 8 vCPUs (AMD EPYC).", "DD-RSH-CAM relaxation, with a search for lower states, in our DFT code, 4 runs (48 atoms): 233 to 1,435 s each on 8 vCPUs (AMD EPYC, Intel Xeon).", "DD-RSH-CAM band edges of the host in our DFT code (4 atoms): 12 s on 16 vCPUs (AMD EPYC).", "DD-RSH-CAM relaxation of the host's own cell in our DFT code (4 atoms): 20 s on 8 vCPUs (AMD EPYC).", "DD-RSH-CAM band edges of the host in our DFT code (4 atoms): 45 s on 8 vCPUs (Intel Xeon).", "HSE06 single point of a reference in our DFT code, 2 runs (2 atoms): 22 to 27 s each on 8 vCPUs (AMD EPYC).", "r²SCAN+rVV10 single point, with a search for lower states, in our DFT code, 2 runs (48 atoms): 29 to 33 s each on 8 vCPUs (AMD EPYC).", "r²SCAN+rVV10 single point of a reference in our DFT code, 2 runs (2 atoms): 4 to 14 s each on 8 vCPUs (Intel Xeon)."]}